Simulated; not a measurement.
{"formula": "AgGaTeS", "space_group": "Cc", "property": "lattice thermal conductivity", "of": {"temperature_K": 600}, "method": {"name": "the phonons' Boltzmann equation with three-phonon, four-phonon and isotope scattering, and wave-like tunnelling between branches, on forces from r²SCAN+rVV10", "program": "The DFT code, phono3py 4.13 and FourPhonon 1.3, with our own scripts for the force constants", "known_error": "In our tests near 300 K, some in PBEsol, crystals that were too anharmonic for this method or had imaginary modes came out at 0.3 to 4 times the measured value."}, "notes": ["Te and S are ordered here on sites with like surroundings, over which a real sample may mix them at random. The conductivity is the ordered model's. Scattering by disorder is left out, so the disordered alloy's may be several times lower, above all where it mixes unlike masses.", "Wavevectors q are in the reciprocal axes of the conventional cell.", "The values leave out spin–orbit coupling.", "The remaining notes are on the crystal's structure and ground state.", "r²SCAN+rVV10 puts Cu's and Ag's filled d levels too high, so such a compound's gap is typically 0.6 to 1.1 eV too narrow, and can close."], "caution": "Some of these results are doubtful; see the notes after them.", "structure": {"cell": {"a": 8.519, "b": 8.545, "c": 6.87, "beta": 125.84}, "sites": [["Ag", "4a", 0, 0.152, 0], ["Ga", "4a", 0.0377, 0.3894, 0.5004], ["Te", "4a", 0.1611, 0.1314, 0.7473], ["S", "4a", 0.1377, 0.3969, 0.253]], "relaxed_in": "r²SCAN+rVV10", "starting_structure": "a calculated one, made by putting other elements into a structure from the Materials Project or the Crystallography Open Database and relaxing it with the learned potential PET-OMat"}, "values": {"conductivity_W_per_m_K": null}, "ground_state": {"method": "r²SCAN+rVV10", "program": "dft", "energy_above_hull_meV_per_atom": 27, "magnetic_order": "none"}, "notes_on_the_results": {"notes": ["The conductivity isn't settled, since in displacements as large as thermal motion's at 600 K the cubic forces are 30.5% of the harmonic ones, and we trust force constants of the lattice at rest only up to 30%. The fitted force constants give no imaginary phonon.", "Its phonons' widths are on average 9.1% of their frequencies, where we trust this perturbation theory only up to 8%. Without four-phonon scattering, whose calculated rates are unsure once they are so high, the mean width would be 5.3%. The solution itself came to 0.47 W/(m K), as a mean over directions. That and the figures below may be far off, and count as no values. In our tests, crystals that were too anharmonic mostly came out at 0.4 to 0.9 times their measured conductivities, but CuI at 4 times. The force constants were fitted to the forces in 178 randomly displaced supercells, with Born charges found by perturbation theory with r²SCAN.", "By direction, the solution came to 0.46 W/(m K) along a, 0.44 along b and 0.55 along c, and its principal values are 0.43, 0.44 and 0.55. The lowest lies 6° from the normal to b and c.", "The heat capacity is 1.61 MJ/(m³ K). In displacements as large as classical thermal motion's, the cubic forces are 30% of the harmonic ones. The strongest bonds set that figure, which says little of a loosely held atom. Over all the modes, most of which carry little heat, the phonons' widths are on average 9.1% of their frequencies, and would be 5.3% without four-phonon scattering. Four-phonon collisions make 37% of the scattering of those that carry the heat.", "Half of the heat is carried by phonons below 25 cm⁻¹, and nine tenths below 119, in a spectrum that reaches 360 and whose widest gap runs from 240 to 291. Half is carried by free paths of over 5.9 nm, in modes that hold 0.61% of the heat capacity. Half is carried by phonons that are faster than 1.6 km/s, and half by those that live longer than 4.1 ps. These medians follow whichever modes still carry the heat, so more scattering can raise them.", "By frequency, in steps of 20 cm⁻¹ from zero, the shares of the heat are 42, 23, 14, 5, 4, 2, 2 and 3%, with 5% above 160. By branch, counted from the lowest at each wavevector, the first 6 carry 25, 28, 13, 5, 7 and 2%, and the other 18 together 20%.", "These are the 8 modes with the largest shares of the heat on this mesh of 1,782 wavevectors, each with its number of equivalent wavevectors, its frequency, speed and lifetime, and their joint share: branch 2 at q = (1/9, 0, 0), ×2, 9 cm⁻¹, 1.8 km/s, 73 ps, 3.2%; branch 2 at q = (1/9, 0, −1/11), ×2, 9 cm⁻¹, 1.9 km/s, 57 ps, 2.6%; branch 2 at q = (0, 1/9, 0), ×2, 11 cm⁻¹, 2.3 km/s, 41 ps, 2.6%; branch 2 at q = (1/9, 1/9, −1/11), ×4, 14 cm⁻¹, 2.1 km/s, 26 ps, 2.4%; branch 1 at q = (1/9, 0, −1/11), ×2, 7 cm⁻¹, 1.9 km/s, 53 ps, 2.4%; branch 3 at q = (0, 0, 1/11), ×2, 19 cm⁻¹, 3.2 km/s, 14 ps, 2.0%; branch 2 at q = (0, 1/9, 1/11), ×4, 13 cm⁻¹, 2.0 km/s, 20 ps, 1.8%; branch 1 at q = (1/9, 1/9, −1/11), ×4, 11 cm⁻¹, 1.9 km/s, 22 ps, 1.8%. The modes nearest Γ also stand for the longer waves that the mesh misses, so their shares, and those of the lowest frequencies, depend on the mesh. The four-phonon rates are sampled at random, so the lifetime and share of a mode that is scattered mostly that way can be far off.", "It would be 50% higher without four-phonon scattering, the same with one isotope of each element, and 1% lower by relaxation times, which treat every collision as resisting the flow. Tunnelling between modes gives 31% of it, or 0.15 W/(m K), which is left out of the shares of the heat above. Our own correction for the longest sound waves, which phono3py's mesh samples poorly, gives 10% of the conductivity. In grains of 100 nm, whose walls scatter every phonon, it is 0.42 W/(m K), or 89% as much. Of the heat in those grains, tunnelling aside, half is carried below 31 cm⁻¹ and nine tenths below 135, and the lowest three branches carry 58%. With the bulk crystal's tunnelling, the conductivity within such a grain is 0.39 W/(m K) along a, 0.39 along b and 0.48 along c. Tunnelling isn't calculated again for the mean values without four-phonon scattering, with one isotope of each element and in grains, but is held at 0.15 W/(m K).", "By the fitted force constants, the lowest optical mode at Γ is 30 cm⁻¹, with 64% of its kinetic energy on Ag and 26% on Te; and the lowest mode of the waves that double the cell, at q = (1/2, 1/2, 1/2), is 27 cm⁻¹, with 48% of its kinetic energy on Ag, 39% on Te and 10% on Ga. Under 40 cm⁻¹ the fit can be off by tens of cm⁻¹, and can hide a weak instability.", "At 600 K its phonons are strongly damped. Heat then also shifts their frequencies, which is left out, and can change the value by a third or more.", "A separate calculation of its harmonic spectrum, by frozen waves, found no imaginary mode at its own wavevectors."]}, "run_times": {"this_property": ["Drawing of randomly displaced supercells: 1 s on 4 vCPUs (AMD EPYC).", "r²SCAN+rVV10 single point, 136 runs: from 9 s to 25 s (both of those: 40 atoms, 6 k-points) on 16 vCPUs, summing to 30 min.", "r²SCAN+rVV10 single point, 46 runs (24 atoms): from 17 s (9 k-points) to 35 s (12 k-points) on 4 vCPUs (AMD EPYC), summing to 20 min.", "r²SCAN DFPT permittivity and Born charges with their ground state (8 atoms, 5×5×5 k-mesh, 648-point k-mesh for the density and further k-points of its own for the field's response): 2.4 min on 16 vCPUs (AMD EPYC).", "phono3py and FourPhonon, phonon Boltzmann transport with three-phonon scattering and randomly sampled four-phonon processes, after a fit of force constants to given forces (8 atoms, 1,782 three-phonon q-points): 5.6 min on 16 vCPUs (Intel Xeon).", "Together these used 11 vCPU-hours."]}}